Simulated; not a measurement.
{"formula": "MgZr2Zn2", "space_group": "Cmmm", "property": "optical response and colour of a metal", "method": {"name": "r²SCAN", "program": "dft", "known_error": "In our tests on 21 metals, its reflectance near 633 nm missed the measured one by 4 percentage points in the median, but by 19 to 28 in copper, TiN and AuAl₂, and in an earlier test by 38 in VN."}, "notes": ["The spectrum is that of independent particles, without local fields or spin–orbit coupling. The free electrons' damping isn't calculated, but taken as 0.1 eV. The transitions between bands are smeared by 0.1 eV, and their lifetimes, which would smooth peaks and dips, are left out.", "A reflectance is a flat surface's at normal incidence, and the colour is that of its mirror reflection in daylight. They and ε are means over polarisations. The film is free-standing and has that mean ε, and the sunlight is AM1.5G. The sphere is far smaller than the wavelength, and a value for a range is a mean over photon energy.", "The lowest plasmon is taken as the first energy at which ε₁ rises through zero with an ε₂ under 2, or under 5 if that zero is sharp. The strongest peak of energy loss can lie far higher. Over 8 eV ε₁ often grazes zero, so the plasmon can be many eV wide, and another zero could have counted. Its energy hasn't been tested against measurement."], "values": {"unscreened_plasma_energy_of_free_electrons_eV": 3.4, "least_unscreened_plasma_energy_over_polarisations_eV": 3.02, "polarisation_of_plasmon_and_onset": "along c", "lowest_plasmon_eV": 14.75, "interband_onset_eV": null, "reflectance_percent": {"450 nm": 53, "550 nm": 57, "633 nm": 60, "650 nm": 60}, "permittivity_at_633_nm": {"ε1": -4.1, "ε2": 24}, "interband_ε2": {"0.5 eV": 34, "0.75 eV": 20, "1 eV": 27, "1.25 eV": 36, "1.5 eV": 29, "2 eV": 23, "3 eV": 10, "5 eV": 8.8}, "plasmonic_quality_−ε1/ε2_at_633_nm": 0.17, "colour_CIELAB": {"L*": 80, "a*": 2, "b*": 4, "C*": 5}, "sunlight_absorbed_by_an_opaque_piece_percent": 43, "daylight_through_a_10_nm_film_percent": 24, "width_of_hyperbolic_range_eV": 0.0, "absorption_of_a_small_sphere_in_water_um2_per_um3": {"400 to 700 nm": 18, "700 to 1350 nm": 4.3}, "mean_interband_ε2_from_800_to_2500_nm": 29}, "structure": {"cell": {"a": 4.209, "b": 13.777, "c": 3.298}, "sites": [["Mg", "2a", 0, 0, 0], ["Zr", "4j", 0, 0.3737, 0.5], ["Zn", "4i", 0, 0.2001, 0]], "relaxed_in": "r²SCAN", "starting_structure": "a calculated one from the Alexandria database"}, "ground_state": {"method": "r²SCAN", "program": "dft", "energy_above_hull_meV_per_atom": 51, "magnetic_order": "none"}, "notes_on_the_results": {"notes": ["The free electrons' plasma energy is 3.40 eV (3.0 along a, 3.4 along b and 3.8 along c). The plasmon is given for light polarised along c, where the crystal conducts best. That polarisation's ε₁ first rises through zero at 0.69 eV, but with an ε₂ of 22 that is too damped to count as a plasmon. The lowest zero that is sharp, or has little loss, is the plasmon at 14.75 eV.", "Up to 8 eV, the mean ε₂ of the transitions between bands has local peaks of 37 at 1.3 eV and 11 at 6.2 eV. For light polarised along c, the ε₂ of the transitions between bands is already over 1 at 0.3 eV, the lowest energy that is looked at, so no onset is given. A clear window, in which it stays under 1 just above the plasmon, is looked for only where the plasmon lies under 5 eV.", "At 633 nm, depending on the polarisation, it reflects 58% along a, 59% along b and 63% along c, a contrast of 6 points by the unrounded values.", "Between 0.5 and 5 eV, a small sphere of it in water absorbs with its most prominent peak at 3.80 eV, where its cross-section for each volume is 54 μm² per μm³ and ε is −1.1 + 5.0i for the polarisation that absorbs most. The sphere's plasmon needs ε₁ near −3.5 and a small ε₂.", "From 1.35 eV to 1.90 eV, ε₁ is negative for one polarisation and positive for another, and that is the widest of several such stretches. But to count as hyperbolic it has to be larger in size than ε₂ in both, and no such range is 0.05 eV wide. Within that stretch it comes nearest at 1.52 eV, where ε is 2.0 + 24i along a, 7.7 + 28i along b and −12 + 33i along c."]}, "run_times": {"this_property": ["r²SCAN single point with independent-particle optics (5 atoms, 640 k-points, 320-point k-mesh for the optics, 69 bands, k·p interpolation between the k-points): 60 s on 4 vCPUs (AMD EPYC)."]}}